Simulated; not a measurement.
{"formula": "YBi2O4At", "space_group": "P4/mmm", "property": "spin–orbit splittings at the band edges", "method": {"name": "r²SCAN with spin–orbit coupling", "program": "dft", "known_error": "In our tests on 11 semiconductors with no atom heavier than tellurium, r²SCAN's split-off energies were typically 5% under the measured ones (in Carrier and Wei, arXiv:cond-mat/0403409), while its gaps are usually too narrow, and its spin splittings have had only one test against measurement (Sakano et al., arXiv:1205.3005)."}, "notes": ["The bands, and so the gap, were made self-consistent with spin–orbit coupling, with no atom moved.", "The crystal has an inversion, which with time reversal keeps every level twofold, so no band's spins are split.", "The remaining notes are on the crystal's structure and ground state.", "Nearly all the compounds of At from which the hull is built are copies of like elements' compounds, so a missing competing phase is likelier than usual.", "Spin–orbit coupling, left out unless a result names it, is strong in At. In our r²SCAN tests it raised four astatides' formation energies by 0.2 eV per At atom, lowered KAtF₄'s by as much, and narrowed the astatides' gaps by up to 0.9 eV.", "The ground state's two gaps alone don't show whether spin–orbit coupling has inverted the bands.", "With spin–orbit coupling a gap in r²SCAN is usually too narrow, unless the bands are inverted, so it needn't be nearer the real one than the gap without."], "caution": "Some of these results are doubtful; see the notes after them.", "structure": {"cell": {"a": 3.924, "c": 9.844}, "sites": [["Y", "1a", 0, 0, 0], ["Bi", "2h", 0.5, 0.5, 0.2496], ["O", "4i", 0, 0.5, 0.1392], ["At", "1b", 0, 0, 0.5]], "relaxed_in": "r²SCAN", "starting_structure": "a guess, made by putting other elements into another crystal's structure, with its cell estimated from like compounds, by learned potentials and a fit to DFT's volumes"}, "values": {"r²SCAN_gap_without_the_coupling_eV": 0.91, "r²SCAN_gap_with_the_coupling_eV": 0.38, "valence_top_at": "Γ", "conduction_bottom_at": "Γ", "valence_spin_splitting_meV": 0, "valence_spin_splitting_coefficient_α_eV_Å": 0, "conduction_spin_splitting_meV": 0, "conduction_spin_splitting_coefficient_α_eV_Å": 0}, "ground_state": {"method": "r²SCAN", "program": "dft", "energy_above_hull_meV_per_atom": 0, "magnetic_order": "none"}, "notes_on_the_results": {"notes": ["In so narrow a gap the coupling may have inverted the bands, which this calculation doesn't check.", "Without the coupling, neither edge is a threefold level that lies clear of the other bands, so no split-off energy is given.", "The remaining notes are on the crystal's structure and ground state.", "At its size, the gap in r²SCAN is typically 20 to 40% too narrow, by our tests, and can be under half the real one."]}, "run_times": {"this_property": ["r²SCAN+SOC single point with band energies (8 atoms, 100 k-points, with a search for the band edges over many further k-points): 48 s on 16 vCPUs (Intel Xeon)."]}}